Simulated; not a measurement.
{"formula": "Bi2CuO4", "space_group": "P4/ncc", "property": "core-level shift in X-ray photoemission", "of": {"line": "Bi 4f", "reference": "bismuth, in space group 166"}, "method": {"name": "r²SCAN without spin–orbit coupling, with a core electron taken out of one atom in a supercell of 56 atoms, and the valence electrons relaxed (ΔSCF). Our own script subtracts the reference crystal's result", "program": "VASP 6.6.1, with our DFT code and pydefect 0.10.1 for a charged supercell's images", "known_error": "Our only tests on magnets were ten lines of Fe, Co, Ni, NiO, Co₃Sn₂S₂, CuBi₂O₄ and VN (to which r²SCAN gives moments), of which divalent Cu's lay 1.5 eV below the measured one, and the others from 0.7 below to 0.4 above, while in ionic oxides without moments most lines were about 1 eV too high."}, "notes": ["The hole leaves the supercell charged. The screening part includes a correction of +0.33 eV for its periodic images, with the electrons' permittivity of 6.2 to 6.9 that our DFT code gives in PBEsol+U.", "Counted from the valence band's top, as the known error's measurements of such crystals are too, a shift tells as much of that top as of the atom's charge. Counted from the Fermi level, as most spectra are, the line would lie higher by up to that top's real distance from the conduction band. The top is r²SCAN's, whose error differs between kinds of state, so a small shift between two crystals with unlike tops may be the functional's.", "A positive shift is a higher binding energy than the reference's. The initial-state part is from the level's depth in the ground state, and the screening part is positive where the hole is screened less well than in the reference. Satellites, vibrations and surfaces are left out.", "The level's depth is from the crystal's own cell, and the screening part from two runs of the supercell with the same settings, with the hole and without. There the hole's atom is a species of its own, and the others may have softer PAW files.", "The reference was calculated at its measured structure.", "The remaining notes are on the crystal's structure and ground state.", "r²SCAN can choose the wrong magnetic order, or give one to a crystal that really has none."], "caution": "Some of these results are doubtful; see the notes after them.", "values": {"binding_energy_from_the_valence_band_top_eV": 157.76, "binding_energy_shift_eV": 0.76, "initial_state_part_eV": -0.32, "screening_part_eV": 1.08, "counted_from": "the valence band's top", "reference_counted_from": "the Fermi level"}, "structure": {"origin_choice": 2, "cell": {"a": 8.497, "c": 5.849}, "sites": [["Bi", "8f", 0.0815, 0.9185, 0.25], ["Cu", "4c", 0.25, 0.25, 0.0772], ["O", "16g", 0.0488, 0.1439, 0.0895]], "relaxed_in": "r²SCAN", "starting_structure": "a measured one from the Crystallography Open Database"}, "ground_state": {"method": "r²SCAN", "program": "our DFT code", "energy_above_hull_meV_per_atom": 0, "magnetic_order": "antiferromagnetic"}, "notes_on_the_results": {"notes": ["The spins were started in the crystal's antiferromagnetic order. The reference, bismuth, is calculated with no moments allowed, so any shift includes what the moments themselves do.", "In the supercell of the reference, bismuth, the hole raises the Fermi level by 0.3 eV, so these energies may all be too low by up to that much.", "The remaining notes are on the crystal's structure and ground state.", "Without a U, the gap in r²SCAN of a compound with moments on an open d shell can be several times too narrow."]}, "run_times": {"this_property": ["Our DFT code, PBEsol+U DFPT permittivity and Born charges with their ground state (28 atoms, 54 k-points, 96-point k-mesh for the field's response in a reduced basis, spin-polarised): 7.4 min on 16 vCPUs (AMD EPYC).", "pydefect, image-charge correction: 1 s on 4 vCPUs (AMD EPYC).", "Its runs, timed or not, include those on its reference."]}}